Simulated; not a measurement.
{"formula": "CdAs2", "space_group": "Pna2_1", "property": "Bader charges", "method": {"name": "r²SCAN+rVV10, with Bader's analysis of the density", "program": "our DFT code", "known_error": "In our tests on over 100 crystals, our DFT code's and VASP's mean charges of an element differed by 0.01 e in the median, and by about 0.3 e at most, in perchlorates, where our DFT code's match a calculation with all the electrons."}, "notes": ["A Bader charge is not an oxidation state: in a salt it's usually smaller, and in an alloy it also counts how the atoms share the space.", "Our own script averages the atoms' charges, and gives any maximum of the density on a bond between two like atoms of a non-metal or metalloid to those atoms.", "The remaining notes are on the crystal's structure and ground state.", "The gap in r²SCAN+rVV10 is typically 20 to 30% too narrow, by our tests."], "caution": "The crystal's structure or ground state is in some doubt; see the notes after the results.", "values": {"mean_charges_e": {"Cd": 0.54, "As": -0.27}, "mean_basin_volumes_Å3": {"Cd": 24.8, "As": 28.2}}, "structure": {"cell": {"a": 10.315, "b": 5.673, "c": 5.546}, "sites": [["Cd", "4a", 0.1514, 0.1091, 0], ["As", "4a", 0.0061, 0.7428, 0.1541], ["As", "4a", 0.1292, 0.434, 0.3407]], "relaxed_in": "r²SCAN+rVV10", "starting_structure": "a calculated one from the Alexandria database"}, "ground_state": {"method": "r²SCAN+rVV10", "program": "our DFT code", "energy_above_hull_meV_per_atom": 24, "magnetic_order": "none"}, "notes_on_the_results": {"notes": ["The remaining notes are on the crystal's structure and ground state.", "The crystal lies 24 meV per atom above another structure of this formula, one from the Materials Project in space group I4_122."]}, "run_times": {"this_property": ["Our DFT code, r²SCAN+rVV10 single point with Bader charges (12 atoms, 120 k-points): 48 s on 4 vCPUs (AMD EPYC)."]}}